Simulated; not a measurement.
{"material": "NiGe on GaN(000-1)", "family": "contacts to nitride semiconductors", "design": {"semiconductor": "GaN", "face": "(000-1)", "contact": "NiGe"}, "name": "NiGe on GaN(000-1)", "semiconductor": "GaN", "semiconductor_face": "(000-1)", "contact": "NiGe", "contact_structure": "MnP type", "contact_space_group": "Pnma", "spin": "none, so any magnetic order is left out", "terminating_element": null, "segregated_element": null, "method": "Periodic cells of alternating semiconductor and contact, each with two interfaces and its own orientation of the contact, which takes the strain. The learned potential PET-MAD chose each cell's endings and arrangement. Our DFT code then relaxed all but the semiconductor's middle in r²SCAN (PAW, 480 eV). A barrier joins r²SCAN's Fermi level to the bulk's HSE06 band edges through the electrostatic potential in that middle, with spin–orbit coupling in the valence edge. It is the named face's, and the interface energy is the mean of that face's and the opposite one's. The interface energy is against the bulk semiconductor and the strained contact, whose strain energy is the learned potential's, at the chemical potentials given, which are in the middle of any range that is left free, and against the pure element for any added atoms. That with no reservoir has each cell at the potentials that favour it least, of those that the two crystals allow. A relaxation has settled once its forces are under 0.12 eV/Å and the next step promises under 0.03 eV, or once they are under 0.35 eV/Å and two steps have gained under 0.03 eV.", "check_against_measurements": {"summary": "This method failed its comparison with measurements on such contacts. Against published electron barriers of 13 contacts on GaN and AlN, it was 1.16 eV off (root mean square), though studies of n-type and p-type layers differ by more than that among themselves. Within one study, the difference between two contacts was 1.00 eV off, which is worse than the 0.42 eV of predicting none. AlGaN₂, BN, most compounds and interface energies are unchecked. That comparison came before the search was made to favour stoichiometric faces, and a rerun of most of its cases was still worse than predicting none. The calculated gaps of GaN and AlN are 3.15 and 5.61 eV, against a measured 3.43 (Liu et al., MRS Proceedings) and 6.02 (Physical Review B 82, 075208, 2010). So these values are this method's, and aren't known to be a real contact's.", "properties": {}}, "notes": ["on this polar face the barrier is rough, as the potential's slope in the semiconductor's middle is followed in a straight line to the face", "every interface is clean and at 0 K; the search lets the outer 3 to 4 Å of each crystal mix, which for a reactive metal can take up most or all of the contact, as that may be only 11 Å thick", "the search is short and can miss the lowest arrangement, and the barriers have no image lowering or band bending", "the k-mesh is shifted to leave out the zone's centre, so states at a band's very edge aren't sampled; a negative barrier means that the Fermi level lies in the band, and its size is rough", "VASP supplied the band edges' small steps from the k-mesh to the true extrema, and the spin–orbit shift", "in choosing the cells, any more or less N than a stoichiometric face has was priced at whichever end of the semiconductor's range of chemical potentials favours it least", "the search could add or remove outer atoms, so the element that meets the contact needn't be the one that usually ends this face"], "electron_barrier_eV": 0.84, "hole_barrier_eV": 2.31, "hse06_band_gap_eV": 3.15, "interface_energy_J_per_m2": 1.74, "interface_energy_with_no_reservoir_J_per_m2": 1.83, "values_are": "means over the cells", "cells_without_a_result": 0, "barrier_standard_error_eV": 0.19, "barrier_standard_error_is": "from the 0.27 eV by which such a contact's cells usually scatter", "chemical_potentials_against_the_elements_eV": {"Ga": -0.65, "N": -0.65, "Ni": -0.26, "Ge": -0.26}, "cells": [{"contact_face": "(011)", "contact_strains_percent": [4.0, -5.5], "area_angstrom2": 35.2, "formula": "Ga36Ge19N36Ni17", "electron_barrier_eV": 0.95, "hole_barrier_eV": 2.2, "interface_energy_J_per_m2": 1.65, "rough_electron_barrier_at_the_opposite_face_eV": 1.2, "k_mesh": [6, 4, 1], "largest_force_eV_per_angstrom": 0.067, "relaxation_settled": true, "thickest_mixed_layer_angstrom": 0.0, "contact_atoms": 36, "contact_atoms_over_3.6_angstrom_from_the_semiconductors": 26, "structure_from_the_learned_potential": {"lattice_angstrom": [[4.783, 2.761, 0.0], [-3.188, 5.523, 0.0], [2.537, -1.14, 37.61]], "species": ["Ge", "Ge", "Ni", "Ni", "Ni", "Ni", "Ge", "Ge", "Ge", "Ge", "Ga", "Ga", "Ga", "Ga", "N", "N", "N", "N", "Ga", "Ga", "Ga", "Ga", "N", "N", "N", "N", "Ga", "Ga", "Ga", "Ga", "N", "N", "N", "N", "Ga", "Ga", "Ga", "Ga", "N", "N", "N", "N", "Ga", "Ga", "Ga", "Ga", "N", "N", "N", "N", "Ga", "Ga", "Ga", "Ga", "N", "N", "N", "N", "Ga", "Ga", "Ga", "Ga", "N", "N", "N", "N", "Ga", "Ga", "Ga", "Ga", "N", "N", "N", "N", "Ga", "Ga", "Ga", "Ga", "N", "N", "N", "N", "Ge", "Ni", "Ge", "Ge", "Ni", "Ni", "Ni", "Ni", "Ge", "Ge", "Ge", "Ge", "Ni", "Ni", "Ni", "Ni", "Ge", "Ge", "Ge", "Ge", "Ni", "Ni", "Ni", "Ni", "Ge", "Ge"], "cartesian_positions_angstrom": [[-2.044, 4.168, -15.794], [3.765, 3.834, -15.696], [1.174, 0.87, -14.903], [1.824, 4.901, -14.896], [-0.164, 3.086, -14.646], [0.566, 7.159, -14.63], [1.871, 2.745, -13.456], [-0.18, 5.235, -13.41], [2.916, 5.788, -13.048], [-2.92, 5.407, -13.011], [1.624, 2.75, -10.796], [-0.001, 5.501, -10.771], [3.169, 5.516, -10.62], [-0.001, 0.018, -10.601], [0.022, 3.662, -10.098], [-1.564, 6.45, -10.065], [1.561, 6.439, -10.033], [3.171, 3.677, -10.031], [0.011, 3.676, -8.11], [-1.58, 6.446, -8.094], [1.581, 6.437, -8.072], [3.179, 3.676, -8.071], [-1.591, 2.764, -7.476], [0.005, 0.002, -7.472], [-0.004, 5.508, -7.462], [1.59, 2.755, -7.459], [-1.591, 2.762, -5.506], [-0.0, 5.518, -5.5], [0.003, 0.001, -5.504], [1.593, 2.759, -5.498], [1.594, 6.441, -4.88], [-1.593, 6.441, -4.875], [3.189, 3.681, -4.879], [-0.0, 3.679, -4.874], [1.594, 6.443, -2.917], [-1.594, 6.443, -2.917], [3.188, 3.682, -2.917], [0.0, 3.682, -2.917], [-1.594, 2.761, -2.277], [0.0, 5.522, -2.277], [0.0, 0.0, -2.277], [1.594, 2.761, -2.277], [-1.594, 2.761, -0.32], [0.0, 5.522, -0.32], [0.0, 0.0, -0.32], [1.594, 2.761, -0.32], [1.594, 6.443, 0.32], [-1.594, 6.443, 0.32], [3.188, 3.682, 0.32], [0.0, 3.682, 0.32], [1.594, 6.443, 2.277], [-1.594, 6.443, 2.277], [3.188, 3.682, 2.277], [0.0, 3.682, 2.277], [-1.594, 2.761, 2.917], [0.0, 5.522, 2.917], [0.0, 0.0, 2.917], [1.594, 2.761, 2.917], [-1.592, 2.762, 4.862], [0.002, 5.528, 4.864], [0.002, -0.0, 4.866], [1.593, 2.768, 4.857], [1.599, 6.44, 5.516], [-1.594, 6.453, 5.507], [3.186, 3.681, 5.509], [-0.0, 3.686, 5.513], [1.586, 0.948, 7.445], [-0.001, 3.687, 7.454], [3.186, 3.677, 7.45], [1.611, 6.43, 7.46], [-3.182, 5.516, 8.069], [-0.018, 5.537, 8.091], [-1.571, 2.747, 8.118], [1.586, 2.783, 8.138], [1.588, 8.286, 9.995], [-0.063, 5.56, 10.015], [-1.519, 2.679, 10.07], [1.607, 2.832, 10.104], [1.629, 6.389, 10.555], [1.534, 0.97, 10.703], [3.233, 3.625, 10.761], [-0.026, 3.766, 10.761], [1.626, 6.275, 12.419], [3.698, 2.994, 12.586], [1.075, 1.13, 12.63], [-0.044, 4.104, 12.727], [-1.181, 2.377, 13.814], [-0.18, 6.363, 13.853], [-2.21, 4.661, 14.109], [1.55, 3.001, 14.068], [3.732, 2.931, 14.963], [1.626, 5.229, 15.091], [0.004, 2.619, 15.864], [-1.013, 5.684, 15.929], [-1.892, 3.694, 16.748], [2.142, 2.358, 16.753], [0.039, 0.46, 17.06], [0.767, 4.559, 17.199], [0.778, 6.777, 17.977], [2.948, 4.327, 17.968], [-0.874, 4.04, 18.889], [1.3, 1.608, 18.851], [-2.735, 5.166, 19.739], [1.295, 3.801, 19.694], [-0.797, 1.92, 20.09], [-0.077, 6.019, 20.087], [3.129, 2.697, 20.895], [2.069, 5.767, 20.899]]}, "structure_relaxed_in_r2scan": {"lattice_angstrom": [[4.783, 2.761, 0.0], [-3.188, 5.523, 0.0], [2.494, -1.176, 37.553]], "species": ["Ge", "Ge", "Ni", "Ni", "Ni", "Ni", "Ge", "Ge", "Ge", "Ge", "Ga", "Ga", "Ga", "Ga", "N", "N", "N", "N", "Ga", "Ga", "Ga", "Ga", "N", "N", "N", "N", "Ga", "Ga", "Ga", "Ga", "N", "N", "N", "N", "Ga", "Ga", "Ga", "Ga", "N", "N", "N", "N", "Ga", "Ga", "Ga", "Ga", "N", "N", "N", "N", "Ga", "Ga", "Ga", "Ga", "N", "N", "N", "N", "Ga", "Ga", "Ga", "Ga", "N", "N", "N", "N", "Ga", "Ga", "Ga", "Ga", "N", "N", "N", "N", "Ga", "Ga", "Ga", "Ga", "N", "N", "N", "N", "Ge", "Ni", "Ge", "Ge", "Ni", "Ni", "Ni", "Ni", "Ge", "Ge", "Ge", "Ge", "Ni", "Ni", "Ni", "Ni", "Ge", "Ge", "Ge", "Ge", "Ni", "Ni", "Ni", "Ni", "Ge", "Ge"], "cartesian_positions_angstrom": [[-2.029, 4.184, -15.761], [3.831, 3.844, -15.648], [1.238, 0.887, -14.872], [1.846, 4.878, -14.917], [-0.139, 3.123, -14.614], [0.579, 7.139, -14.596], [1.882, 2.763, -13.424], [-0.175, 5.234, -13.367], [2.888, 5.769, -13.063], [-2.9, 5.398, -13.013], [1.614, 2.75, -10.82], [-0.001, 5.502, -10.794], [3.15, 5.51, -10.649], [-0.009, 0.03, -10.624], [0.008, 3.659, -10.1], [-1.566, 6.451, -10.061], [1.556, 6.448, -10.03], [3.162, 3.678, -10.027], [0.006, 3.677, -8.13], [-1.58, 6.449, -8.111], [1.578, 6.442, -8.088], [3.175, 3.679, -8.084], [-1.595, 2.767, -7.467], [0.002, 0.006, -7.462], [-0.005, 5.509, -7.456], [1.586, 2.759, -7.453], [-1.595, 2.763, -5.514], [-0.004, 5.517, -5.508], [-0.001, 0.001, -5.511], [1.588, 2.759, -5.506], [1.591, 6.442, -4.87], [-1.595, 6.441, -4.866], [3.186, 3.682, -4.87], [-0.003, 3.679, -4.864], [1.594, 6.443, -2.917], [-1.594, 6.443, -2.917], [3.188, 3.682, -2.917], [0.0, 3.682, -2.917], [-1.594, 2.761, -2.277], [0.0, 5.522, -2.277], [0.0, 0.0, -2.277], [1.594, 2.761, -2.277], [-1.594, 2.761, -0.32], [0.0, 5.522, -0.32], [0.0, 0.0, -0.32], [1.594, 2.761, -0.32], [1.594, 6.443, 0.32], [-1.594, 6.443, 0.32], [3.188, 3.682, 0.32], [0.0, 3.682, 0.32], [1.594, 6.443, 2.277], [-1.594, 6.443, 2.277], [3.188, 3.682, 2.277], [0.0, 3.682, 2.277], [-1.594, 2.761, 2.917], [0.0, 5.522, 2.917], [0.0, 0.0, 2.917], [1.594, 2.761, 2.917], [-1.59, 2.761, 4.87], [0.002, 5.528, 4.873], [0.003, -0.001, 4.876], [1.594, 2.768, 4.867], [1.602, 6.439, 5.513], [-1.592, 6.454, 5.505], [3.189, 3.682, 5.507], [0.002, 3.688, 5.51], [1.593, 0.952, 7.457], [0.004, 3.692, 7.466], [3.192, 3.68, 7.462], [1.618, 6.432, 7.471], [-3.174, 5.518, 8.061], [-0.01, 5.542, 8.091], [-1.565, 2.75, 8.116], [1.591, 2.788, 8.133], [1.595, 8.287, 10.002], [-0.053, 5.571, 10.032], [-1.514, 2.682, 10.089], [1.609, 2.838, 10.121], [1.643, 6.397, 10.554], [1.538, 0.977, 10.692], [3.242, 3.624, 10.73], [-0.024, 3.776, 10.764], [1.638, 6.342, 12.439], [3.727, 3.022, 12.613], [1.088, 1.111, 12.631], [-0.049, 4.132, 12.738], [-1.22, 2.452, 13.799], [-0.202, 6.309, 13.818], [-2.309, 4.677, 14.236], [1.518, 3.015, 14.039], [3.656, 2.964, 14.937], [1.599, 5.238, 15.072], [-0.001, 2.605, 15.853], [-0.998, 5.68, 15.943], [-1.901, 3.68, 16.725], [2.12, 2.352, 16.765], [0.032, 0.44, 17.002], [0.77, 4.552, 17.199], [0.784, 6.772, 17.938], [2.96, 4.308, 17.938], [-0.881, 3.989, 18.875], [1.294, 1.558, 18.842], [-2.743, 5.124, 19.722], [1.301, 3.761, 19.648], [-0.797, 1.868, 20.063], [-0.058, 5.954, 20.01], [3.104, 2.635, 20.835], [2.075, 5.74, 20.859]]}}, {"contact_face": "(110)", "contact_strains_percent": [0.7, -4.8], "area_angstrom2": 35.2, "formula": "Ga36Ge18N36Ni17", "electron_barrier_eV": 0.74, "hole_barrier_eV": 2.42, "interface_energy_J_per_m2": 1.82, "rough_electron_barrier_at_the_opposite_face_eV": 0.89, "k_mesh": [6, 4, 1], "largest_force_eV_per_angstrom": 0.164, "relaxation_settled": true, "thickest_mixed_layer_angstrom": 0.0, "contact_atoms": 35, "contact_atoms_over_3.6_angstrom_from_the_semiconductors": 24, "structure_from_the_learned_potential": {"lattice_angstrom": [[4.783, 2.761, 0.0], [-3.188, 5.523, 0.0], [-3.353, 0.36, 37.014]], "species": ["Ge", "Ni", "Ni", "Ge", "Ge", "Ni", "Ni", "Ge", "Ge", "Ni", "Ga", "Ga", "Ga", "Ga", "N", "N", "N", "N", "Ga", "Ga", "Ga", "Ga", "N", "N", "N", "N", "Ga", "Ga", "Ga", "Ga", "N", "N", "N", "N", "Ga", "Ga", "Ga", "Ga", "N", "N", "N", "N", "Ga", "Ga", "Ga", "Ga", "N", "N", "N", "N", "Ga", "Ga", "Ga", "Ga", "N", "N", "N", "N", "Ga", "Ga", "Ga", "Ga", "N", "N", "N", "N", "Ga", "Ga", "Ga", "Ga", "N", "N", "N", "N", "Ga", "Ga", "Ga", "Ga", "N", "N", "N", "N", "Ge", "Ge", "Ge", "Ni", "Ni", "Ge", "Ni", "Ni", "Ge", "Ge", "Ni", "Ni", "Ge", "Ge", "Ni", "Ni", "Ge", "Ge", "Ni", "Ni", "Ge", "Ge", "Ni", "Ni", "Ge"], "cartesian_positions_angstrom": [[0.958, 6.957, -15.675], [2.564, 5.205, -15.225], [-1.352, 6.497, -15.082], [-0.662, 4.271, -14.492], [-0.261, 1.524, -14.145], [1.31, 3.257, -13.744], [1.977, 7.563, -13.624], [-0.332, 6.915, -12.983], [1.949, 5.338, -12.945], [3.348, 3.557, -12.29], [-0.001, 5.57, -10.744], [1.571, 2.748, -10.738], [-3.118, 5.471, -10.705], [3.184, 5.515, -10.663], [-0.004, 3.707, -10.133], [3.195, 3.651, -10.06], [1.585, 0.928, -10.039], [1.603, 6.434, -10.009], [0.002, 3.688, -8.118], [1.589, 0.919, -8.081], [1.593, 6.439, -8.066], [3.196, 3.666, -8.074], [-1.582, 2.754, -7.482], [1.587, 2.764, -7.48], [-0.006, 5.516, -7.47], [-3.187, 5.517, -7.453], [-1.588, 2.76, -5.507], [-0.001, 5.519, -5.503], [0.001, -0.001, -5.492], [1.591, 2.763, -5.505], [1.597, 6.438, -4.881], [-1.593, 6.444, -4.879], [3.186, 3.681, -4.88], [-0.001, 3.681, -4.878], [1.594, 6.443, -2.917], [-1.594, 6.443, -2.917], [3.188, 3.682, -2.917], [0.0, 3.682, -2.917], [-1.594, 2.761, -2.277], [0.0, 5.522, -2.277], [0.0, 0.0, -2.277], [1.594, 2.761, -2.277], [-1.594, 2.761, -0.32], [0.0, 5.522, -0.32], [0.0, 0.0, -0.32], [1.594, 2.761, -0.32], [1.594, 6.443, 0.32], [-1.594, 6.443, 0.32], [3.188, 3.682, 0.32], [0.0, 3.682, 0.32], [1.594, 6.443, 2.277], [-1.594, 6.443, 2.277], [3.188, 3.682, 2.277], [0.0, 3.682, 2.277], [-1.594, 2.761, 2.917], [0.0, 5.522, 2.917], [0.0, 0.0, 2.917], [1.594, 2.761, 2.917], [-1.592, 2.767, 4.864], [-0.0, 5.523, 4.864], [0.002, 0.005, 4.864], [1.593, 2.765, 4.863], [1.592, 6.446, 5.504], [-1.592, 6.448, 5.515], [3.187, 3.685, 5.504], [0.001, 3.683, 5.523], [3.182, 3.687, 7.442], [1.591, 6.449, 7.442], [-1.586, 6.452, 7.459], [0.002, 3.681, 7.472], [0.0, 0.009, 8.08], [3.172, 5.524, 8.096], [1.602, 2.766, 8.13], [0.006, 5.526, 8.118], [4.757, 2.799, 10.008], [3.134, 5.484, 10.031], [1.656, 2.786, 10.088], [0.016, 5.523, 10.062], [-0.034, 3.651, 10.634], [-1.574, 6.443, 10.675], [1.582, 6.486, 10.719], [3.223, 3.698, 10.77], [-0.253, 3.313, 12.492], [1.425, 0.806, 12.588], [1.436, 6.896, 12.664], [3.858, 3.75, 12.772], [0.089, 5.28, 13.662], [1.837, 3.823, 13.867], [-1.818, 3.131, 14.263], [2.306, 1.728, 14.633], [-0.166, 1.264, 15.035], [-1.187, 5.042, 15.565], [1.346, 7.391, 16.056], [0.537, 3.35, 15.897], [2.077, 5.17, 16.45], [2.446, 2.365, 16.926], [-0.783, 1.418, 17.429], [0.016, 5.606, 17.506], [-2.355, 5.223, 18.055], [-0.114, 3.43, 18.348], [2.307, 5.779, 18.859], [1.466, 1.716, 18.974], [3.005, 3.542, 19.519], [0.261, 6.251, 19.842], [-3.02, 5.288, 20.393], [0.93, 3.972, 20.459], [-1.438, 3.508, 20.943]]}, "structure_relaxed_in_r2scan": {"lattice_angstrom": [[4.783, 2.761, 0.0], [-3.188, 5.523, 0.0], [-3.406, 0.613, 37.014]], "species": ["Ge", "Ni", "Ni", "Ge", "Ge", "Ni", "Ni", "Ge", "Ge", "Ni", "Ga", "Ga", "Ga", "Ga", "N", "N", "N", "N", "Ga", "Ga", "Ga", "Ga", "N", "N", "N", "N", "Ga", "Ga", "Ga", "Ga", "N", "N", "N", "N", "Ga", "Ga", "Ga", "Ga", "N", "N", "N", "N", "Ga", "Ga", "Ga", "Ga", "N", "N", "N", "N", "Ga", "Ga", "Ga", "Ga", "N", "N", "N", "N", "Ga", "Ga", "Ga", "Ga", "N", "N", "N", "N", "Ga", "Ga", "Ga", "Ga", "N", "N", "N", "N", "Ga", "Ga", "Ga", "Ga", "N", "N", "N", "N", "Ge", "Ge", "Ge", "Ni", "Ni", "Ge", "Ni", "Ni", "Ge", "Ge", "Ni", "Ni", "Ge", "Ge", "Ni", "Ni", "Ge", "Ge", "Ni", "Ni", "Ge", "Ge", "Ni", "Ni", "Ge"], "cartesian_positions_angstrom": [[1.05, 6.762, -15.811], [2.667, 5.03, -15.245], [-1.226, 6.327, -15.141], [-0.551, 4.106, -14.557], [-0.116, 1.424, -14.235], [1.39, 3.122, -13.728], [2.046, 7.428, -13.808], [-0.193, 6.739, -13.043], [2.087, 5.234, -12.977], [3.438, 3.381, -12.5], [-0.021, 5.592, -10.734], [1.602, 2.793, -10.811], [-3.192, 5.532, -10.691], [3.158, 5.522, -10.7], [-0.013, 3.718, -10.158], [3.163, 3.7, -9.993], [1.562, 0.965, -10.065], [1.585, 6.472, -10.016], [-0.008, 3.702, -8.148], [1.575, 0.946, -8.104], [1.584, 6.464, -8.08], [3.177, 3.693, -8.061], [-1.593, 2.786, -7.468], [1.568, 2.782, -7.464], [-0.018, 5.534, -7.478], [-3.194, 5.54, -7.444], [-1.596, 2.774, -5.51], [-0.011, 5.528, -5.516], [-0.005, 0.009, -5.497], [1.579, 2.771, -5.506], [1.586, 6.447, -4.874], [-1.598, 6.453, -4.87], [3.179, 3.692, -4.874], [-0.008, 3.693, -4.868], [1.594, 6.443, -2.917], [-1.594, 6.443, -2.917], [3.188, 3.682, -2.917], [0.0, 3.682, -2.917], [-1.594, 2.761, -2.277], [0.0, 5.522, -2.277], [0.0, 0.0, -2.277], [1.594, 2.761, -2.277], [-1.594, 2.761, -0.32], [0.0, 5.522, -0.32], [0.0, 0.0, -0.32], [1.594, 2.761, -0.32], [1.594, 6.443, 0.32], [-1.594, 6.443, 0.32], [3.188, 3.682, 0.32], [0.0, 3.682, 0.32], [1.594, 6.443, 2.277], [-1.594, 6.443, 2.277], [3.188, 3.682, 2.277], [0.0, 3.682, 2.277], [-1.594, 2.761, 2.917], [0.0, 5.522, 2.917], [0.0, 0.0, 2.917], [1.594, 2.761, 2.917], [-1.601, 2.754, 4.869], [-0.009, 5.509, 4.869], [-0.006, -0.009, 4.869], [1.584, 2.751, 4.871], [1.583, 6.433, 5.504], [-1.599, 6.432, 5.515], [3.18, 3.672, 5.502], [-0.008, 3.67, 5.523], [3.173, 3.667, 7.448], [1.575, 6.425, 7.45], [-1.597, 6.423, 7.47], [-0.014, 3.66, 7.483], [-0.014, -0.017, 8.082], [3.156, 5.503, 8.097], [1.591, 2.742, 8.11], [-0.005, 5.501, 8.128], [4.727, 2.754, 10.024], [3.105, 5.457, 10.051], [1.638, 2.75, 10.067], [0.005, 5.488, 10.092], [-0.046, 3.608, 10.615], [-1.599, 6.408, 10.652], [1.56, 6.458, 10.759], [3.191, 3.663, 10.748], [-0.178, 3.203, 12.471], [1.384, 0.811, 12.558], [1.413, 6.853, 12.759], [3.851, 3.697, 12.773], [-0.01, 5.182, 13.569], [1.863, 3.934, 13.892], [-1.702, 3.193, 14.28], [2.444, 1.772, 14.431], [-0.116, 1.348, 15.014], [-1.14, 5.151, 15.54], [1.396, 7.461, 15.964], [0.559, 3.421, 15.884], [2.112, 5.236, 16.431], [2.509, 2.448, 16.798], [-0.722, 1.508, 17.375], [0.06, 5.685, 17.469], [-2.307, 5.262, 17.986], [-0.063, 3.507, 18.326], [2.357, 5.828, 18.84], [1.533, 1.77, 18.854], [3.062, 3.576, 19.429], [0.305, 6.306, 19.8], [-2.961, 5.345, 20.313], [1.025, 4.039, 20.41], [-1.364, 3.596, 20.927]]}}], "notes_on_the_results": {"notes": ["the search could add or remove atoms at the chemical potentials given, as if from a reservoir, and the interface energy includes what that gained; had the two crystals been their only source, with pure elements left over, the same cells would give 1.83 J/m², or less if those elements reacted in turn"]}, "run_times": ["structure search with the learned potential PET-MAD, 2 runs (107 to 108 atoms): 403 to 718 s each on 16 vCPUs (AMD EPYC, Intel Xeon).", "r²SCAN relaxation in our DFT code, 2 runs (107 to 108 atoms): 96 to 105 s each on 16 vCPUs (AMD EPYC).", "r²SCAN single point in our DFT code (108 atoms): 222 s on 16 vCPUs (AMD EPYC).", "r²SCAN single point in our DFT code (107 atoms): 105 s on 16 vCPUs (AMD EPYC)."]}